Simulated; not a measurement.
{"formula": "Ag2AsPS4", "space_group": "P1", "property": "spin–orbit splittings at the band edges", "method": {"name": "r²SCAN with spin–orbit coupling", "program": "dft", "known_error": "In our tests on 11 semiconductors with no atom heavier than tellurium, r²SCAN's split-off energies were typically 5% under the measured ones (in Carrier and Wei, arXiv:cond-mat/0403409), while its gaps are usually too narrow, and its spin splittings have had only one test against measurement (Sakano et al., arXiv:1205.3005)."}, "notes": ["The bands, and so the gap, were made self-consistent with spin–orbit coupling, with no atom moved.", "Coordinates of k are in the reciprocal axes of the conventional cell.", "The remaining notes are on the crystal's structure and ground state.", "r²SCAN+rVV10 puts Cu's and Ag's filled d levels too high, so such a compound's gap is typically 0.6 to 1.1 eV too narrow, and can close."], "caution": "The crystal's structure or ground state is in some doubt; see the notes after the results.", "structure": {"cell": {"a": 5.566, "b": 5.547, "c": 5.979, "alpha": 91.21, "beta": 91.52, "gamma": 98.86}, "sites": [["Ag", "1a", 0, 0, 0], ["Ag", "1a", -0.0193, 1.0063, 0.497], ["As", "1a", 0.3631, 0.6145, 0.8093], ["P", "1a", 0.5843, 0.3532, 0.311], ["S", "1a", 0.2529, 0.4004, 0.1273], ["S", "1a", 0.3931, 0.2526, 0.6141], ["S", "1a", 0.6231, 0.9923, 0.2357], ["S", "1a", 0.975, 0.6401, 0.7444]], "relaxed_in": "r²SCAN+rVV10", "starting_structure": "a calculated one from the Alexandria database"}, "values": {"r²SCAN_gap_without_the_coupling_eV": 2.09, "r²SCAN_gap_with_the_coupling_eV": 2.06, "valence_top_at": "near k = (0.14, −0.25, 0.39)", "conduction_bottom_at": "near k = (−0.51, 0.21, 0.32)", "valence_spin_splitting_meV": 33, "conduction_spin_splitting_meV": 50}, "ground_state": {"method": "r²SCAN+rVV10", "program": "dft", "energy_above_hull_meV_per_atom": 108, "magnetic_order": "none"}, "notes_on_the_results": {"notes": ["Without the coupling, neither edge is a threefold level that lies clear of the other bands, so no split-off energy is given.", "Spins at the valence edge: the band's two branches lie 33 meV apart, with their spins roughly along [3 −1 −1]. The edge is a valley away from the k-points at which time reversal makes them meet, so it has no linear coefficient. Of such points the band comes nearest to the edge at the zone-boundary point k = (0, 0.5, −0.5), 13 meV lower, near which its branches part by 2αk, with α of 0.08 eV Å roughly along [1 0 −3], under 0.05 roughly along [3 −2 1], and next to nothing at right angles to both.", "Spins at the conduction edge: the band's two branches lie 50 meV apart, with their spins along [3 −1 0]. The edge is a valley away from the k-points at which time reversal makes them meet, so it has no linear coefficient. Of such points the band comes nearest to the edge at Γ, 90 meV higher, near which its branches part by 2αk, with α of 0.06 eV Å roughly along [0 1 −3], under 0.05 roughly along [3 1 0], and next to nothing at right angles to both.", "The remaining notes are on the crystal's structure and ground state.", "The crystal's relaxation moved far from the starting structure."]}, "run_times": {"this_property": ["r²SCAN single point, 2 runs (8 atoms): 8 s (48 k-points) and 24 s (200 k-points) on 4 vCPUs (AMD EPYC).", "r²SCAN single point with band energies (8 atoms, 48 k-points, bands at 149 k-points): 11 s on 16 vCPUs (AMD EPYC).", "r²SCAN single point with band energies, 4 runs (8 atoms, 48 k-points): from 9 s (bands at 15 k-points) to 19 s (bands at 82 k-points) on 4 vCPUs (AMD EPYC), summing to 58 s.", "r²SCAN+SOC single point with band energies (8 atoms, 48 k-points, with a search for the band edges over many further k-points): 26 s on 16 vCPUs (AMD EPYC).", "Together these used 16 vCPU-minutes."]}}